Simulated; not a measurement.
{"formula": "MgHgTe2", "space_group": "R3m", "property": "orbital make-up of the electronic states", "method": {"name": "r²SCAN+rVV10, with Löwdin's projections of the states", "program": "our DFT code", "known_error": "In our tests on 61 crystals, our DFT code and VASP agreed within 0.05 eV on a centre and 1 point on a share nine times in ten, but another choice of orbitals often changes a share by 10 to 60% of itself, and typically moves a centre by 0.1 eV, or by 0.3 for an early metal's d and 0.7 for a metal's p."}, "notes": ["Our DFT code projects the states on free atoms' orbitals, made orthogonal by Löwdin's method, and our own script averages over energy, so counts and shares are approximate.", "A shell's centre is the mean energy of the middle 80% of its filled states, over all its element's atoms, and its marks are the means around their 10% and 90% points. Its count includes its share of the bonds, so a formally empty shell has one too.", "Energies are from the valence-band top, and states are counted down to −17 eV. A shell may have gaps between its marks, so its centre is a mean and needn't be a level. Weight in a distant band can pull a mark far out, and the centre too.", "The shares of the highest filled and the lowest empty state are means over any states that are degenerate with them. Those within 0.3 eV can differ, since a flatter band nearby can outweigh that state.", "These states are calculated without spin–orbit coupling, which would split Hg 5d and Te 5p, and could mix or swap the make-up of the band edges.", "The remaining notes are on the crystal's structure and ground state.", "The ground state's two gaps alone don't show whether spin–orbit coupling has inverted the bands.", "Without spin–orbit coupling, a narrow gap in r²SCAN+rVV10 of a compound of Sb, Te, Hg or Tl can be too wide as well as too narrow.", "With spin–orbit coupling a gap in r²SCAN+rVV10 is usually too narrow, unless the bands are inverted, so it needn't be nearer the real one than the gap without."], "caution": "Some of these results are doubtful; see the notes after them.", "values": {"filled_shells": {"Hg 5d": {"electrons_per_atom": 10.0, "centre_eV": -6.69, "lower_mark_eV": -7.0, "upper_mark_eV": -6.0}, "Te 5s": {"electrons_per_atom": 1.9, "centre_eV": -10.89, "lower_mark_eV": -11.3, "upper_mark_eV": -8.3}, "Te 5p": {"electrons_per_atom": 5.1, "centre_eV": -2.06, "lower_mark_eV": -4.6, "upper_mark_eV": -0.8}}, "shares_within_0.3_eV_of_the_valence_band_top_percent": {"Te 5p": 89, "Hg 5d": 7, "the rest": 4}, "shares_within_0.3_eV_of_the_conduction_band_bottom_percent": {"Te 5p": 27, "Te 5s": 17, "Hg 5d": 1, "the rest": 55}, "shares_of_the_highest_filled_state_percent": {"Te 5p": 90, "Hg 5d": 8, "the rest": 3}, "shares_of_the_lowest_empty_state_percent": {"Te 5s": 21, "Te 5p": 18, "Hg 5d": 1, "the rest": 61}}, "structure": {"cell": {"a": 4.599, "c": 22.306}, "sites": [["Mg", "3a", 0, 0, 0], ["Hg", "3a", 0, 0, 0.4982], ["Te", "3a", 0, 0, 0.371], ["Te", "3a", 0, 0, 0.8746]], "relaxed_in": "r²SCAN+rVV10", "starting_structure": "a calculated one from the Alexandria database"}, "ground_state": {"method": "r²SCAN+rVV10", "program": "our DFT code", "energy_above_hull_meV_per_atom": 11, "magnetic_order": "none"}, "notes_on_the_results": {"notes": ["At the conduction-band bottom the band is so light that few k-points lie near it, so the shares within 0.3 eV of it may be off by 10 points.", "The rest of the states lies in shells that aren't named, such as most elements' outer s, or in no orbital, as between the atoms. At the conduction-band bottom it is so large that the named shells are a poor description. Most metals' empty p shells aren't projected on, so their neighbours' counts and shares take in part of that weight."]}, "run_times": {"this_property": ["Our DFT code, r²SCAN+rVV10 single point with density of states (4 atoms, 8×8×8 k-mesh, 14×14×14 k-mesh for the density of states): 23 s on 16 vCPUs (AMD EPYC)."]}}